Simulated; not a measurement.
{"formula": "BaZrO3", "space_group": "Pm-3m", "property": "the gap in a hybrid whose exact exchange follows the crystal's screening at every distance", "method": {"name": "a range-separated dielectric-dependent hybrid, starting from the crystal as relaxed in r²SCAN", "program": "dft", "run_in": "DD-RSH-CAM with spin–orbit coupling", "in_general": "DD-RSH-CAM (Chen et al., 2018, Phys. Rev. Materials 2, 073803) has full exact exchange at short range, and at long range a share 1/ε∞, by r²SCAN. Elements beyond Ni bring spin–orbit coupling, except beside some lanthanides. Zero-point motion is omitted. On 37 semiconductors without O or Cu, at measured cells, its mean error was 0.16 eV, and plain HSE06's 0.22. Many oxides' gaps are 0.5 to 1 eV too wide. The DFT code gives the permittivity, the screening and the levels. Our own scripts fit the range, and find the band edges, taking levels between the k-mesh's points from a like hybrid of shorter range.", "caveats": ["Where a band edge is made of d levels whose shell isn't full, DD-RSH-CAM's gap can be far too wide: by 1 to 3 eV in the monoxides from MnO to NiO (Liu et al., 2020, J. Phys.: Condens. Matter 32, 015502). In our tests it is 0.7 eV too wide in TiO₂, whose shell is empty, and in LiCoO₂, whose cobalt has no moment, it is 6.5 eV where HSE06 gives 4.2."]}, "notes": ["The DFT code calculated the crystal as relaxed in r²SCAN, with no atom moved, and made its orbitals self-consistent in the dielectric-dependent hybrid DD-RSH-CAM. Here its share of exact exchange falls from 100% at short range to 22.3% at long range, and the rest is PBE's. The share is half way down when two electrons are 0.34 Å apart.", "The share at long range is the inverse of the electronic permittivity, which by perturbation theory in r²SCAN is 4.48.", "Where a band edge is made of d levels whose shell isn't full, DD-RSH-CAM's gap can be far too wide: by 1 to 3 eV in the monoxides from MnO to NiO (Liu et al., 2020, J. Phys.: Condens. Matter 32, 015502). In our tests it is 0.7 eV too wide in TiO₂, whose shell is empty, and in LiCoO₂, whose cobalt has no moment, it is 6.5 eV where HSE06 gives 4.2."], "structure": {"cell": {"a": 4.205}, "sites": [["Ba", "1a", 0, 0, 0], ["Zr", "1b", 0.5, 0.5, 0.5], ["O", "3c", 0, 0.5, 0.5]], "relaxed_in": "r²SCAN", "starting_structure": "a measured one from the Crystallography Open Database"}, "values": {"band_gap_by_DD-RSH-CAM_in_eV": 5.79, "excess_of_the_least_direct_gap_over_the_band_gap_by_DD-RSH-CAM_in_eV": 0.3, "electronic_permittivity_by_r²SCAN": 4.48, "inverse_range_of_the_screening_in_Å⁻¹": 1.42}, "notes_on_the_results": {"notes": ["The inverse range, μ = 1.42 Å⁻¹, is fitted to the screening, as calculated at 304 wavevectors in the random-phase approximation on r²SCAN's bands.", "Band gap in DD-RSH-CAM, with spin–orbit coupling: 5.79 eV, indirect, from R to Γ. The least direct gap is 6.09 eV, at Γ. Without the coupling the band gap is 5.82 eV."]}, "run_times": {"this_calculation": ["r²SCAN DFPT permittivity and Born charges with their ground state (5 atoms, 128 k-points, 128-point k-mesh for the field's response in a reduced basis): 31 s on 4 vCPUs (Intel Xeon).", "RPA@r²SCAN dielectric matrix at one q-point with its ground state (5 atoms, 2×2×2 k-mesh, 667 empty bands, 150 eV screening cutoff): 5 s on 4 vCPUs (Intel Xeon).", "DD-RSH-CAM single point (5 atoms, 5×5×5 k-mesh): 6 s on 16 vCPUs (Intel Xeon).", "DD-RSH-CAM's screened stand-in single point with band energies (5 atoms, 5×5×5 k-mesh, bands at 3 k-points): 11 s on 16 vCPUs (AMD EPYC).", "r²SCAN+SOC single point with band energies (5 atoms, 5×5×5 k-mesh, with a search for the band edges over many further k-points): 7 s on 16 vCPUs (Intel Xeon).", "DD-RSH-CAM+SOC single point (5 atoms, 5×5×5 k-mesh): 33 s on 16 vCPUs (Intel Xeon).", "DD-RSH-CAM's screened stand-in+SOC single point with band energies (5 atoms, 5×5×5 k-mesh, bands at 1 k-point): 42 s on 16 vCPUs (Intel Xeon).", "Together these used 29 vCPU-minutes."]}}